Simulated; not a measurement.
{"formula": "La5Tc2O12", "space_group": "C2/m", "property": "Bader charges", "method": {"name": "r²SCAN, with Bader's analysis of the density", "program": "our DFT code", "known_error": "In our tests on over 100 crystals, our DFT code's and VASP's mean charges of an element differed by 0.01 e in the median, and by about 0.3 e at most, in perchlorates, where our DFT code's match a calculation with all the electrons."}, "notes": ["Sites are numbered by element in the order of the structure's list, and are given only where an element's atoms differ by 0.05 e or more.", "A Bader charge is not an oxidation state: in a salt it's usually smaller, and in an alloy it also counts how the atoms share the space.", "Our own script averages the atoms' charges, and gives any maximum of the density on a bond between two like atoms of a non-metal or metalloid to those atoms.", "The remaining notes are on the crystal's structure and ground state.", "r²SCAN can choose the wrong magnetic order, or give one to a crystal that really has none."], "caution": "The crystal's structure or ground state is in some doubt; see the notes after the results.", "structure": {"cell": {"a": 13.032, "b": 5.869, "c": 7.917, "beta": 107.72}, "sites": [["La", "2a", 0, 0, 0], ["La", "4i", 0.3097, 0, 0.1458], ["La", "4i", 0.3127, 0, 0.6674], ["Tc", "4h", 0, 0.2219, 0.5], ["O", "4i", 0.001, 0, 0.6897], ["O", "4i", 0.4995, 0, 0.3377], ["O", "8j", 0.156, 0.2504, 0.0787], ["O", "8j", 0.1565, 0.2479, 0.5767]], "relaxed_in": "r²SCAN", "starting_structure": "a calculated one from the Open Quantum Materials Database"}, "values": {"mean_charges_e": {"La": 2.15, "Tc": 2.12, "O": -1.25}, "charges_of_unlike_sites_e": {"La1": 2.18, "La2": 2.13, "La3": 2.16, "O1": -1.11, "O2": -1.2, "O3": -1.38, "O4": -1.21}, "mean_basin_volumes_Å3": {"La": 18.9, "Tc": 10.1, "O": 14.5}}, "ground_state": {"method": "r²SCAN", "program": "our DFT code", "energy_above_hull_meV_per_atom": 0, "magnetic_order": "antiferromagnetic"}, "notes_on_the_results": {"notes": ["The remaining notes are on the crystal's structure and ground state.", "Without a U, the gap in r²SCAN of a compound with moments on an open d shell can be several times too narrow."]}, "run_times": {"this_property": ["Our DFT code, r²SCAN single point with Bader charges (38 atoms, 72 k-points, spin-polarised): 2.0 min on 16 vCPUs (Intel Xeon)."]}}